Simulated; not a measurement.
{"formula": "Zr3Te", "space_group": "P4_2/n", "property": "orbital make-up of the electronic states", "method": {"name": "r²SCAN, with Löwdin's projections of the states", "program": "our DFT code", "known_error": "In our tests on 61 crystals, our DFT code and VASP agreed within 0.05 eV on a centre and 1 point on a share nine times in ten, but another choice of orbitals often changes a share by 10 to 60% of itself, and typically moves a centre by 0.1 eV, or by 0.3 for an early metal's d and 0.7 for a metal's p."}, "notes": ["Our DFT code projects the states on free atoms' orbitals, made orthogonal by Löwdin's method, and our own script averages over energy, so counts and shares are approximate.", "A shell's centre is the mean energy of the middle 80% of its filled states, over all its element's atoms, and its marks are the means around their 10% and 90% points. Its count includes its share of the bonds, so a formally empty shell has one too.", "Energies are from the Fermi level, and states are counted down to −17 eV. A shell may have gaps between its marks, so its centre is a mean and needn't be a level. Weight in a distant band can pull a mark far out, and the centre too.", "Densities of states are of both spins, and are converged to about 5%, except beside narrow peaks and in dips. Those at the Fermi level are averaged over about 0.1 eV, so beside a steep edge they take in its tail.", "The rest of the states lies in shells that aren't named, such as most elements' outer s, or in no orbital, as between the atoms. Most metals' empty p shells aren't projected on, so their neighbours' counts and shares take in part of that weight.", "These states are calculated without spin–orbit coupling, which would split Te 5p."], "caution": "The crystal's structure or ground state is in some doubt; see the notes after the results.", "values": {"filled_shells": {"Zr 4d": {"electrons_per_atom": 3.2, "centre_eV": -1.6, "lower_mark_eV": -5.1, "upper_mark_eV": -0.4}, "Te 5s": {"electrons_per_atom": 1.5, "centre_eV": -13.26, "lower_mark_eV": -13.6, "upper_mark_eV": -12.1}, "Te 5p": {"electrons_per_atom": 4.1, "centre_eV": -5.24, "lower_mark_eV": -6.2, "upper_mark_eV": -3.8}}, "states_at_the_fermi_level_per_eV_per_atom": 0.75, "mean_states_per_eV_per_atom_in_ranges_from_the_fermi_level": {"−1.5 to 0 eV": 1.06, "−0.3 to 0 eV": 0.73, "0 to 0.3 eV": 0.8, "0 to 1.5 eV": 0.81}, "shares_at_the_fermi_level_percent": {"Zr 4d": 87, "Te 5p": 2, "the rest": 11}, "states_at_the_fermi_level_per_eV_per_atom_of_its_element": {"Zr 4d": 0.86, "Te 5s": 0.011, "Te 5p": 0.052}}, "structure": {"origin_choice": 2, "cell": {"a": 11.282, "c": 5.756}, "sites": [["Zr", "8g", 0.0354, 0.5643, 0.238], ["Zr", "8g", 0.1038, 0.2268, 0.0415], ["Zr", "8g", 0.1495, 0.6671, 0.7056], ["Te", "8g", 0.0454, 0.2144, 0.5423]], "relaxed_in": "r²SCAN", "starting_structure": "a calculated one from the Alexandria database"}, "ground_state": {"method": "r²SCAN", "program": "our DFT code", "energy_above_hull_meV_per_atom": 13, "magnetic_order": "none"}, "notes_on_the_results": {"notes": ["Within 1.5 eV of the Fermi level the density of states, per eV and atom and averaged over about 0.1 eV, is highest (1.37) at −1.00 eV. It stays above half of that from −2.23 to −0.33 eV, which reaches beyond those 1.5 eV. Within 1.5 eV of the Fermi level it is lowest (0.66) at −0.30 eV.", "The remaining notes are on the crystal's structure and ground state.", "The crystal lies 13 meV per atom above another structure of this formula, one from the Materials Project in space group I-4."]}, "run_times": {"this_property": ["Our DFT code, r²SCAN single point with density of states (32 atoms, 96 k-points, 432-point k-mesh for the density of states): 3.0 min on 16 vCPUs (AMD EPYC)."]}}